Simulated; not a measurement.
{"material": "amorphous Hf₆₇Al₁₈La₁₅ oxide", "family": "amorphous high-κ oxides", "design": {"base": "Hf", "second": "La", "second_percent": 15, "third": "Al", "third_percent": 18, "fourth": null, "fourth_percent": 0, "nitrogen": 0}, "nominal_atomic_percent": {"Al": 6.35, "Hf": 23.63, "La": 5.29, "O": 64.73}, "method": "One cell of this glass, which learned potentials quenched from the melt and DFT then relaxed. One cell's values scatter about the glass's. Springs kept the hot anions from pairing. So fast a quench leaves more disorder than a real glass has, and the composition may really crystallise or unmix. VASP then calculated the cells in r²SCAN+rVV10 at one k-point, without spin. A learned potential proposes how the ions follow a strain or a field, and directions in which it slides are pinned. That can leave one cell's modulus a fifth too high. The moduli are Voigt's averages, an upper bound. Neighbours are counted within 1.32 times the cation's usual distance to its three nearest anions, and their means are over the cations. The mean bond length averages each kind of bond's median. The formation energy is from the elements' crystals and molecules, with no correction. The electrons' responses are plain r²SCAN's. The spectrum is of independent electrons on a finer mesh, with the empty bands raised by HSE06's shift. Tauc's line is fitted where α is 30,000 to 200,000 per cm, and no gap is given where it ends well below the cells' lowest transitions. The index is at 633 nm, from ε∞ in a finite field, with that spectrum's dispersion.", "check_against_measurements": {"summary": "Against measurements on dense films and bulk glasses of oxides and oxynitrides, this method's mean error, and its root-mean-square error in a change, were: density 1% low and 5% (45 cases); Young's modulus 18% low and 21% (29 cases); index 1% high and 3% (34 cases); dielectric constant κ 3% low and 37% (76 cases); Tauc gap 13% low and 23% (31 cases, and 1 with no value). Over amorphous materials of all sorts, they were 1% high and 2% for 50 bond lengths, and 1% high and 13% for 53 coordination numbers. No formation energy or thermal conductivity was compared.", "properties": {"density": {"bar": "met", "least_change_taken_as_resolved": "12%"}, "Young's modulus": {"bar": "missed, with an error in a change of 21% (23% among films), against a bar of 11% and 64% for predicting no change", "least_change_taken_as_resolved": "26%"}, "refractive index": {"bar": "missed, with an error in a change of 4.1% among films, against a bar of 3.5% and 19% for predicting no change", "least_change_taken_as_resolved": "7%"}, "dielectric constant κ": {"bar": "missed, with an error in a change of 37% (45% among films), against a bar of 15% and 90% for predicting no change", "least_change_taken_as_resolved": "57%"}, "Tauc gap": {"bar": "missed, with an error in a change of 23%, against a bar of 9% and 39% for predicting no change", "least_change_taken_as_resolved": "26%"}, "mean bond length": {"bar": "missed, with an error in a change of 2.7% among films, against a bar of 2% and 22% for predicting no change", "least_change_taken_as_resolved": "4%"}, "mean coordination number": {"bar": "missed, with an error in a change of 13% (15% among films), against a bar of 10% and 69% for predicting no change", "least_change_taken_as_resolved": "17%"}}}, "atoms_in_the_cell": {"Al": 6, "Hf": 24, "La": 6, "O": 66}, "density_g_per_cm3": 7.69, "youngs_modulus_gpa": 103.602, "mean_coordination": 5.889, "mean_bond_length_angstrom": 2.129, "formation_energy_ev_per_atom": -3.661, "bulk_modulus_gpa": 96.927, "shear_modulus_gpa": 39.188, "failures": [], "structure_from_the_learned_potential": {"cubic_cell_side_angstrom": 11.144, "positions_angstrom": {"Al": [[5.06, 6.205, 5.853], [9.085, 8.915, 8.002], [6.706, 9.024, 10.106], [0.018, 10.999, 8.074], [2.127, 1.697, 2.831], [0.809, 3.944, 2.792]], "Hf": [[6.596, 4.677, 0.236], [7.503, 10.396, 1.847], [4.18, 10.445, 2.827], [1.484, 0.603, 10.481], [10.802, 1.57, 4.815], [2.001, 10.417, 5.53], [9.097, 7.652, 1.09], [4.627, 1.716, 5.122], [8.425, 10.533, 5.039], [7.614, 2.42, 2.558], [2.582, 4.107, 9.687], [10.167, 3.089, 8.322], [7.828, 2.799, 5.691], [1.254, 6.744, 1.051], [4.356, 7.493, 1.096], [9.761, 4.648, 0.144], [6.717, 0.61, 8.36], [0.268, 6.262, 8.897], [5.378, 3.673, 8.323], [5.177, 9.79, 6.324], [9.247, 0.774, 10.38], [1.764, 4.158, 6.246], [7.151, 7.269, 4.16], [2.07, 7.382, 6.493]], "La": [[4.508, 1.619, 0.277], [0.361, 10.135, 2.308], [3.335, 9.152, 9.287], [4.314, 4.437, 3.003], [10.505, 6.704, 4.55], [7.971, 6.048, 7.949]], "O": [[10.182, 10.92, 4.05], [9.805, 4.948, 9.196], [3.251, 9.028, 6.656], [2.484, 8.233, 0.438], [5.908, 3.167, 1.524], [7.594, 0.587, 3.427], [5.177, 10.725, 4.48], [9.376, 9.605, 1.542], [9.689, 10.355, 8.78], [8.784, 3.923, 6.98], [7.346, 8.634, 0.608], [5.142, 8.195, 10.477], [11.143, 7.711, 2.32], [1.348, 10.333, 8.968], [7.345, 10.771, 10.054], [3.664, 0.343, 6.299], [0.053, 1.391, 8.935], [8.357, 6.52, 5.481], [9.024, 9.153, 6.273], [3.387, 3.92, 7.833], [9.008, 1.238, 5.931], [0.223, 2.852, 6.353], [1.96, 7.323, 8.466], [3.312, 6.0, 5.802], [6.925, 4.422, 9.394], [8.2, 1.063, 1.005], [0.917, 4.197, 8.396], [5.579, 10.961, 1.407], [8.449, 1.702, 8.671], [10.613, 6.88, 10.939], [0.35, 0.025, 6.392], [5.549, 5.908, 1.338], [5.715, 5.851, 4.256], [4.901, 8.571, 2.582], [0.933, 4.76, 4.349], [2.394, 3.371, 2.247], [3.372, 11.072, 10.444], [4.528, 4.169, 10.298], [5.465, 1.828, 9.279], [10.071, 7.473, 8.139], [2.946, 6.175, 1.99], [0.637, 5.932, 6.637], [5.835, 5.252, 7.081], [0.243, 2.287, 2.963], [10.912, 0.108, 0.209], [3.348, 3.228, 5.208], [6.048, 2.322, 6.81], [8.279, 3.87, 1.236], [2.485, 9.776, 3.672], [1.593, 5.608, 10.498], [8.946, 3.004, 4.01], [5.403, 10.078, 8.321], [3.95, 1.45, 3.183], [5.741, 7.888, 5.855], [8.182, 6.026, 0.037], [6.267, 2.799, 4.235], [7.551, 9.216, 3.693], [8.583, 6.794, 2.812], [7.618, 8.296, 8.786], [6.893, 10.922, 6.446], [0.902, 8.499, 5.381], [2.248, 2.441, 10.569], [0.007, 4.952, 1.616], [2.189, 0.476, 1.526], [9.92, 2.807, 10.503], [1.621, 0.956, 4.414]]}}, "structure_relaxed_by_dft": {"cubic_cell_side_angstrom": 11.101, "positions_angstrom": {"Al": [[5.063, 6.196, 5.826], [9.037, 8.895, 8.036], [6.634, 9.011, 10.074], [0.0, 10.95, 8.026], [2.156, 1.671, 2.835], [0.834, 3.888, 2.739]], "Hf": [[6.577, 4.668, 0.249], [7.43, 10.367, 1.825], [4.051, 10.387, 2.75], [1.502, 0.588, 10.374], [10.749, 1.576, 4.788], [1.972, 10.345, 5.516], [9.031, 7.65, 1.048], [4.69, 1.626, 5.11], [8.313, 10.561, 5.019], [7.601, 2.437, 2.556], [2.573, 4.112, 9.669], [10.151, 3.08, 8.283], [7.811, 2.819, 5.688], [1.239, 6.76, 1.051], [4.331, 7.434, 1.09], [9.742, 4.645, 0.14], [6.684, 0.642, 8.326], [0.277, 6.247, 8.857], [5.361, 3.699, 8.316], [5.135, 9.747, 6.289], [9.219, 0.775, 10.373], [1.805, 4.083, 6.237], [7.156, 7.252, 4.143], [2.066, 7.303, 6.435]], "La": [[4.48, 1.627, 0.303], [0.312, 10.142, 2.294], [3.332, 9.083, 9.234], [4.31, 4.399, 3.053], [10.496, 6.581, 4.476], [7.958, 6.04, 7.932]], "O": [[10.071, 10.9, 4.024], [9.78, 4.943, 9.155], [3.24, 8.958, 6.626], [2.472, 8.233, 0.428], [5.894, 3.155, 1.533], [7.479, 0.606, 3.419], [5.052, 10.609, 4.425], [9.303, 9.63, 1.405], [9.66, 10.327, 8.808], [8.803, 3.948, 6.937], [7.231, 8.587, 0.646], [5.104, 8.103, 10.413], [11.062, 7.735, 2.289], [1.334, 10.253, 8.89], [7.311, 10.745, 10.046], [3.65, 0.319, 6.314], [0.087, 1.38, 8.883], [8.386, 6.523, 5.458], [8.745, 9.222, 6.357], [3.373, 3.927, 7.813], [8.977, 1.251, 5.942], [0.244, 2.801, 6.352], [2.02, 7.215, 8.418], [3.326, 5.948, 5.709], [6.939, 4.383, 9.372], [8.159, 1.091, 1.023], [0.925, 4.166, 8.383], [5.51, 10.888, 1.371], [8.43, 1.689, 8.646], [10.571, 6.89, 10.874], [0.307, 0.0, 6.345], [5.546, 5.881, 1.385], [5.759, 5.8, 4.262], [4.826, 8.528, 2.575], [0.972, 4.65, 4.32], [2.419, 3.324, 2.193], [3.38, 11.025, 10.34], [4.521, 4.211, 10.283], [5.439, 1.835, 9.259], [10.082, 7.49, 8.063], [2.915, 6.14, 1.978], [0.652, 5.856, 6.593], [5.799, 5.307, 7.117], [0.276, 2.222, 2.897], [10.918, 0.168, 0.226], [3.384, 3.144, 5.209], [6.06, 2.411, 6.829], [8.27, 3.875, 1.242], [2.399, 9.69, 3.663], [1.545, 5.578, 10.49], [8.98, 2.968, 4.008], [5.489, 9.971, 8.295], [3.973, 1.445, 3.181], [5.737, 7.867, 5.81], [8.155, 6.016, 0.028], [6.269, 2.824, 4.233], [7.532, 9.196, 3.654], [8.554, 6.771, 2.775], [7.642, 8.222, 8.874], [6.684, 0.018, 6.299], [0.853, 8.429, 5.382], [2.266, 2.418, 10.511], [0.002, 4.964, 1.647], [2.298, 0.405, 1.55], [9.907, 2.803, 10.465], [1.613, 0.933, 4.401]]}}, "run_times": ["melt and quench on the learned potential PET-MAD-S 1.6, 6 runs (102 atoms): 4,346 to 5,579 s each on 4 vCPUs (AMD EPYC, Intel Xeon).", "r²SCAN+rVV10 relaxation in VASP, 6 runs (102 atoms): 339 to 941 s each on 16 vCPUs (AMD EPYC, Intel Xeon).", "r²SCAN response to a field in VASP, 4 runs (102 atoms): 1,287 to 1,973 s each on 16 vCPUs (AMD EPYC, Intel Xeon).", "r²SCAN+rVV10 force constants in VASP, 4 runs (102 atoms): 701 to 1,184 s each on 16 vCPUs (AMD EPYC, Intel Xeon).", "r²SCAN+rVV10 elastic constants in VASP, 6 runs (102 atoms): 1,167 to 2,164 s each on 16 vCPUs (AMD EPYC, Intel Xeon).", "HSE06 levels in VASP, 4 runs (102 atoms): 243 to 456 s each on 16 vCPUs (AMD EPYC, Intel Xeon).", "r²SCAN optical spectrum in VASP, 4 runs (102 atoms): 663 to 1,108 s each on 16 vCPUs (AMD EPYC, Intel Xeon)."]}